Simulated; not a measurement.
{"film": "amorphous In–Ga–Zn oxide (In:Ga:Zn = 1:3:6)", "defect": "one H in an oxygen vacancy", "method": "Plane-wave PAW DFT in VASP 6.6.1, with the potentials In_d, Ga_d_GW, Zn, O and H, at 450 eV, in a periodic amorphous cell of about 72 metal atoms, made self-consistent at the one k-point (¼, ¼, ¼). Each run begins with a rough one in PBEsol, which in a charged cell gives a BRMIX warning, as it starts from neutral atoms. Every run is a single point at a structure that r²SCAN relaxed in our DFT code, in a cell that a learned potential had quenched. A defect's structure is a minimum from a search about one site. It needn't be the lowest there, nor its charge the stable one. The cell has one defect for about 100 O, and a uniform background cancels any charge. Its O are matched to the perfect film's by the least movement, which also names any vacant site, and a distance from the defect is from the nearest of that site and its H. r²SCAN and LAK are meta-GGAs, and HSE06 is a screened hybrid. A shift is a core electron's binding energy, as XPS sees it, less its element's mean in the perfect cell. An initial-state shift has no hole, and is that of the depth of r²SCAN's 1s level, for the metals too. A shift with the hole comes from the cost in total energy of taking an electron from one atom's O 1s, In 3d, Ga 2p or Zn 2p shell and out of the cell, while the valence electrons relax, without spin, and the atoms and the other core electrons are held. That cost less the 1s level's depth is set against its mean over eight O, or two atoms of that metal, drawn at random from the perfect cell, and the difference is added to the initial-state shift. A defect's cell is aligned with the perfect one on the levels of the half of the atoms that lie furthest from the defect. The atoms described are any hydroxyl's O, the nearest metal to any H on metal and, where electrons are trapped, the nearby metal or pair of metals whose spheres gain most s electrons in r²SCAN. Beside an H, those must also match the metals that hold the electrons in our DFT code. If that leaves no O or no metal, the most changed one is added, which is that within 4 Å whose 1s level the defect moves most, up or down. In, Ga and Zn count as bonded to O within 2.65, 2.35 and 2.5 Å, and to H within 2.45, 2.2 and 2.25, and H to O within 1.3.", "film's_making": "The film is modelled by 8 cubic, periodic and stoichiometric cells of 154 atoms, with no surface and no hydrogen of their own. A learned potential cooled each from a melt, at 10 K/ps from 1,900 to 700 K, at no pressure. r²SCAN relaxed the cells to zero pressure, though a cube keeps a shear stress of about 1 GPa, and aged them: it put a vacancy (neutral, and +2) or a proton at each O, or a hydride beside each metal atom, relaxed, undid that and relaxed again, and kept any form that was over 0.04 eV lower with no O–O or metal–metal bond. A wider search can still find lower ones. A sputtered or ALD film isn't made so, and its structure may differ.", "known_errors": "An initial-state shift can have the wrong sign beside a defect: in our first 450 or so defects, r²SCAN's hole added 0.4 to 1.0 eV at a hydroxyl, and took 0.3 to 1.0 eV from a metal with trapped electrons, 0.2 ± 0.1 from a hydride's metal and 0.1 ± 0.2 from an O beside a vacancy. Beside a charged defect that was alone, with no free carriers, the shifts would be roughly 0.2 eV higher for each positive charge and lower for each negative one, which can be 100% of them, and that isn't added. The few drawn atoms leave the zero of the shifts with a hole unsure by about 0.04 eV, or 8% of a shift of 0.5 eV. In five defects' cells, a cutoff of 600 eV or four k-points moved r²SCAN's shifts by at most 0.01 eV, or 2% of their mean size. Between gases, such shifts were within about 5% of those of PySCF with all electrons, though each metal had only two or three gases. No larger cell was tried, and no second code has repeated a film.", "lab_check": "Against hydroxyls' measured O 1s shifts in eight crystalline hydroxides and oxyhydroxides, r²SCAN's were 14% (0.16 eV) off on average, mostly too small, which passes our bar of 25%. LAK's and HSE06's were 12% off. In amorphous InGaZnO₄, ZnGa₂O₄ and ZnAl₂O₄, seven separations of O 1s from a metal's line, less the same in that metal's own oxide, were 92% (0.23 eV) off in r²SCAN, which misses that bar, though the sources themselves scatter by 0.1 to 0.3 eV. The shifts of metal–metal bonds in GaSe and InSe had the right sign and were 33% too small, but are too few for a test. No shift at a vacancy or a hydride was checked.", "series": "XPS shifts: single H atoms in oxygen vacancies in amorphous In–Ga–Zn oxide (In:Ga:Zn = 1:3:6)", "cell": {"name": "cell 7, site 102", "atoms_with_no_defect": "In7 Ga21 Zn42 O84", "side_Å": 12.59, "film's_density_g/cm³": 5.44}, "charge": "−1", "hydrogen_is": "H on metal", "metals_about_the_vacant_site_in_the_perfect_film": "GaZn3", "atoms_within_4_Å_of_the_defect_or_described_below,_by_their_numbers_in_this_cell,_xyz_in_Å": "the vacant site: 1.60 -0.60 0.82; H 153: 0.00 0.00 0.00; Zn 49: 0.67 0.28 1.56; Zn 28: 0.97 -0.26 -1.37; Ga 24: 1.63 -2.06 1.69; Zn 51: 3.25 0.07 1.66; O 136: 0.24 1.48 -2.12; Zn 34: 0.12 2.57 -0.51; O 72: 2.68 -2.96 0.43; O 137: 0.11 -2.02 -1.69; O 82: 3.54 1.27 0.19; O 78: 0.87 2.22 1.42; Ga 9: -0.97 -2.62 -0.31; O 124: -0.01 -2.99 1.23; O 76: -2.50 -1.62 -0.07; O 107: -0.68 0.32 2.96; O 127: 2.45 -2.35 3.35; Ga 21: -3.27 0.00 -0.31; O 90: -2.96 1.02 1.19; O 132: 4.85 -1.20 1.48; Zn 65: -1.46 1.09 -2.95; Zn 68: 4.48 -2.35 -0.01; O 120: 2.63 0.04 -2.47; O 81: -3.02 0.99 -1.80; Zn 40: 2.74 2.90 0.61; Zn 57: 4.26 0.68 -1.44; Ga 10: -2.48 0.34 2.81; O 88: 4.04 0.40 3.52; O 92: -1.61 3.46 -0.80", "about_this_form": ["A wider search in r²SCAN has since found a lower form at this site and charge.", "Its H is bonded as at charge +1, and metals nearby trap the two further electrons. Except in Ga-rich films with no In, such forms nearly always lie over their site's form at +1 in HSE06, even with the Fermi level at the conduction edge."], "atoms": [{"line": "O 1s of atom 107", "is": "the most changed O within 4 Å", "neighbours_(and_how_many_O_each_metal_has)": "Ga at 1.80 Å (4 O), Zn at 1.92 Å (4 O), Zn at 1.94 Å (2 O)", "from_the_defect_Å": 3.05, "in_the_perfect_film": "Ga at 1.82 Å (4 O), Zn at 1.84 Å (3 O), Zn at 1.94 Å (4 O)", "moved_from_there_Å": 0.25, "initial-state_shift_in_r²SCAN_eV": -0.52, "of_which_the_change_from_the_perfect_film_eV": -0.58, "shift_with_the_hole_eV": {"r²SCAN": -0.47, "LAK": -0.49, "HSE06": -0.49}}, {"line": "Zn 2p of atom 28", "is": "the nearest metal to an H on metal", "neighbours": "O at 1.98, 2.02 and 2.03 Å; H at 1.69 Å; nearest metal Zn at 2.86 Å", "from_the_defect_Å": 1.69, "in_the_perfect_film": "O at 1.99, 2.00, 2.03 and 2.05 Å; nearest metal Zn at 2.92 Å", "moved_from_there_Å": 0.42, "initial-state_shift_in_r²SCAN_eV": 0.67, "of_which_the_change_from_the_perfect_film_eV": 0.28, "shift_with_the_hole_eV": {"r²SCAN": 0.42, "LAK": 0.42, "HSE06": 0.4}}, {"line": "Ga 2p of atom 24", "is": "a metal with a share of the trapped electrons", "neighbours": "O at 1.87, 1.87 and 1.94 Å; nearest metal Zn at 2.53 Å", "from_the_defect_Å": 1.7, "in_the_perfect_film": "O at 1.82, 1.84, 1.85 and 1.92 Å; nearest metal Zn at 3.06 Å", "moved_from_there_Å": 0.37, "s_electrons_gained_in_r²SCAN": 0.07, "initial-state_shift_in_r²SCAN_eV": -0.09, "of_which_the_change_from_the_perfect_film_eV": 0.02, "shift_with_the_hole_eV": {"r²SCAN": -0.58, "LAK": -0.6, "HSE06": -0.61}}], "other_atoms_within_4_Å": {"columns": "the atom (and its neighbours), its distance from the defect in Å, its initial-state shift in r²SCAN, and the change in that from the perfect film, in eV", "rows": ["Zn 49 (2 O and 1 H, was 3 O) 1.48 0.84 0.18", "Zn 51 (3 O, was 4 O) 1.97 0.51 0.26", "O 136 (Zn4) 2.60 0.12 -0.34", "Zn 34 (4 O) 2.62 0.35 -0.02", "O 72 (InGaZn) 2.63 -0.35 -0.11", "O 137 (Ga2Zn) 2.63 0.16 -0.14", "O 82 (Zn3) 2.77 -0.67 -0.07", "O 78 (Zn5) 2.78 -0.48 -0.31", "Ga 9 (4 O) 2.81 -0.07 -0.03", "O 124 (Ga2Zn) 2.91 -0.07 -0.18", "O 76 (Ga2Zn) 2.98 -0.23 -0.06", "O 127 (InGaZn) 3.19 -0.73 -0.41", "Ga 21 (4 O) 3.28 -0.24 -0.04", "O 90 (Ga2Zn) 3.35 0.22 -0.18", "O 132 (InZn3) 3.37 -0.20 -0.18", "Zn 65 (4 O) 3.47 0.11 -0.14", "Zn 68 (4 O) 3.47 -0.15 -0.10", "O 120 (Zn4) 3.51 0.22 0.01", "O 81 (GaZn2) 3.65 -0.21 -0.01", "Zn 40 (4 O) 3.68 -0.09 -0.10", "Zn 57 (4 O) 3.72 -0.09 -0.02", "Ga 10 (4 O) 3.76 0.06 -0.21", "O 88 (In3Zn) 3.78 -0.29 -0.13", "O 92 (Zn4) 3.90 -0.20 -0.03"]}, "initial-state_shifts_in_r²SCAN_of_the_cell's_83_O": {"mean_change_from_the_perfect_film_of_the_15_within_4_Å_eV": -0.18, "greatest_eV": {"here": 0.78, "at_the_same_sites_in_the_perfect_film": 0.73}, "number_over_+0.8_eV": {"here": 0, "at_the_same_sites_in_the_perfect_film": 0}}, "rough_addition_to_the_shifts_beside_the_defect_if_it_were_alone,_with_no_background_or_free_carriers,_as_a_point_charge_in_the_film's_calculated_static_permittivity_eV": -0.23, "mean_seconds_for_one_hole_on_16_vCPUs,_with_the_last_two_starting_from_r²SCAN's_orbitals": {"the start in PBEsol": 223, "r²SCAN": 301, "LAK": 369, "HSE06": 2136}, "run_times": ["r²SCAN ground state, with core levels and field gradients, in VASP, 2 runs (154 atoms): 385 to 504 s each on 16 vCPUs (AMD EPYC).", "single points with a core hole in r²SCAN, then LAK, then HSE06, in VASP, 3 runs (154 atoms): 2,779 to 3,272 s each on 16 vCPUs (Intel Xeon).", "LAK ground state, with core levels and field gradients, in VASP (154 atoms): 561 s on 16 vCPUs (Intel Xeon).", "HSE06 ground state, with core levels and field gradients, in VASP (154 atoms): 3,350 s on 16 vCPUs (AMD EPYC)."]}